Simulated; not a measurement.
{"formula": "In2SiSe3", "space_group": "P-1", "property": "refractive index and optical absorption", "method": {"name": "r²SCAN+rVV10 by independent particles, moved to HSE06's gap, without excitons, local fields, phonons or spin–orbit coupling", "program": "dft", "known_error": "In our tests on 54 crystals with direct gaps over 1.2 eV, it missed the refractive index measured below the gap by 3% on average, while Abbe numbers were about a quarter too high, and absorption near the edge was often only half the measured."}, "notes": ["Coordinates of k are in the reciprocal axes of the conventional cell."], "caution": "The crystal's structure or ground state is in some doubt; see the notes after the results.", "structure": {"cell": {"a": 6.634, "b": 6.915, "c": 8.846, "alpha": 108.19, "beta": 94, "gamma": 117.41}, "sites": [["In", "2i", 0.0969, 0.3613, 0.1745], ["In", "2i", 0.3777, 0.263, 0.5645], ["Si", "2i", 0.4561, 0.0332, 0.1708], ["Se", "2i", 0.1023, 0.9493, 0.2184], ["Se", "2i", 0.2632, 0.8162, 0.6001], ["Se", "2i", 0.4302, 0.711, 0.966]], "relaxed_in": "r²SCAN+rVV10", "starting_structure": "a guess, made by putting other elements into another crystal's structure, and relaxing or resizing it with learned potentials"}, "values": {"refractive_index_at_long_wavelengths": 3.21, "electronic_permittivity": 10.3, "refractive_index_at_589_nm": 3.73, "refractive_index_at_589_nm_by_polarisation": {"at 29° from b": 3.59, "at 24° from a": 3.67, "at 13° from c": 3.93}, "birefringence_at_long_wavelengths": 0.445, "birefringence_at_589_nm": 0.342, "abbe_number": null, "onset_of_direct_absorption_at_1_per_μm_eV": 1.18, "onset_above_band_gap_eV": 0.31, "onset_of_direct_absorption_at_10_per_μm_eV": 1.78, "direct_absorption_at_589_nm_per_μm": 19, "efficiency_of_an_ideal_solar_cell_0.5_μm_thick_by_direct_absorption_percent": 23.2}, "ground_state": {"method": "r²SCAN+rVV10", "program": "dft", "energy_above_hull_meV_per_atom": 149, "magnetic_order": "none"}, "notes_on_the_results": {"notes": ["Every transition is moved up by 0.20 eV, which makes the least direct gap 0.95 eV, as in HSE06. The band gap in HSE06 is 0.88 eV, and without phonons nothing is absorbed between the two.", "The transition across r²SCAN+rVV10's least direct gap, at a point near k = (0.4, −0.55, 0.17), is weak: its Kane energy 2|p|²/m is 0.36 eV, as a mean over polarisations. The first transition at that point whose mean Kane energy is 1 eV or more lies 0.77 eV higher.", "Some polarisation reaches 1 per μm at 0.97 eV, and at 1.55 eV all of them do, a spread of 0.58 eV. The first polarisation lies at 30° from b and the last at 41° from a, 75° apart.", "Up to 8 eV, the mean ε₂, smoothed by 0.1 eV, has a peak of 12 at 3.9 eV.", "Light of 589 nm lies above the direct gap, so the index there is the real part of a complex one, which we haven't tested and which can change fast with the wavelength. The mean index doesn't rise from 656 nm to 486, where it is 3.83 and 3.49, so it has no Abbe number.", "Sunlight (AM1.5G) offers 52.1 mA/cm² above the band gap of 0.88 eV, of which a film 500 nm thick on a mirror, with no reflection at its front, absorbs 43.1 by direct transitions. With only the radiative loss of a perfect absorber with that gap, a film's efficiency would be 23.2%.", "The onsets share the error of HSE06's gap. In our tests on 27 semiconductors to which it gave under 1 eV, HSE06 missed the measured gap by 0.2 eV on average.", "The remaining notes are on the crystal's structure and ground state.", "At its size, the gap in r²SCAN+rVV10 is typically 20 to 40% too narrow, by our tests, and can be under half the real one."]}, "run_times": {"this_property": ["HSE06 single point with band energies (12 atoms, 48 k-points, bands at 5 k-points): 30 s on 32 vCPUs (AMD EPYC).", "r²SCAN+rVV10 single point with independent-particle optics, 2 runs (12 atoms, 120 k-points): 25 s (1 k-point for the optics, 19 empty bands) and 8.0 min (60 empty bands, k·p interpolation between the k-points) on 16 vCPUs (AMD EPYC).", "Together these used 2.5 vCPU-hours."]}}